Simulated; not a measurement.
{"formula": "RhS2Br12", "space_group": "R-3m", "property": "electric field gradients and quadrupole couplings", "method": {"name": "r²SCAN+rVV10", "program": "dft", "known_error": "In our tests on 74 crystals, 83 quadrupole couplings of various elements lay typically 10% from the measured ones, and within 25% four times in five, though small ones can be far off."}, "notes": ["The gradients are for atoms at rest. Vzz is the tensor's principal value of largest size. A coupling is the size of eQVzz/h, for the isotope's tabulated quadrupole moment Q (Stone, IAEA, INDC(NDS)-0833, 2021). A site's number counts its element's sites in the structure's order."], "caution": "Some of these results are doubtful; see the notes after them.", "structure": {"cell": {"a": 11.194, "c": 14.29}, "sites": [["Rh", "3a", 0, 0, 0], ["S", "6c", 0, 0, 0.2723], ["Br", "18h", 0.1018, 0.8982, 0.104], ["Br", "18h", 0.1052, 0.8948, 0.6591]], "relaxed_in": "r²SCAN+rVV10", "starting_structure": "a calculated one, made by putting other elements into a structure from the Materials Project or the Crystallography Open Database and relaxing it with the learned potential PET-OMat"}, "values": {"sites": {"Rh": {"Vzz_1e21_V_per_m2": 6.8, "asymmetry": 0.0}, "S": {"Vzz_1e21_V_per_m2": -10.1, "asymmetry": 0.0, "isotope": "33S", "quadrupole_coupling_size_MHz": 16.9, "highest_NQR_line_MHz": 8.44}, "Br1": {"Vzz_1e21_V_per_m2": -42.1, "asymmetry": 0.68, "Vzz_axis": "at right angles to c", "isotope": "79Br", "quadrupole_coupling_size_MHz": 314, "highest_NQR_line_MHz": 169}, "Br2": {"Vzz_1e21_V_per_m2": 94.6, "asymmetry": 0.01, "Vzz_axis": "towards a neighbouring S", "isotope": "79Br", "quadrupole_coupling_size_MHz": 706, "highest_NQR_line_MHz": 353}}}, "ground_state": {"method": "r²SCAN+rVV10", "program": "dft", "energy_above_hull_meV_per_atom": 67, "magnetic_order": "none"}, "notes_on_the_results": {"notes": ["By Löwdin's projections, Br1's p orbital along the axis of Vzz holds 1.98 electrons, and the two across it 1.62 each on average; Br2's p orbital along the axis of Vzz holds 1.12 electrons, and the two across it 1.94 each on average. These counts move charge from anions to cations, so they compare only between sites with like neighbours, and to about 0.03 electron. In our tests such counts followed large changes of a gradient, but not always those of about 10%.", "At Rh and S, a coarser mesh of k-points may change the gradient by up to a quarter, or by 0.04 × 10²¹ V/m² where it is small.", "The remaining notes are on the crystal's structure and ground state.", "The ground state's Fermi level lies about 0.3 eV below a gap of about 1.5 eV, with 1 hole between them for every 15 atoms.", "In our runs, under 1% of the halogen-rich crystals that began from a measured structure were metals without moments. So the real crystal may distort, split its valences or take moments, and have a gap, though HSE06 seldom opened one in such a metal's own structure."]}, "run_times": {"this_property": ["r²SCAN+rVV10 single point with electric field gradients, 2 runs (15 atoms): 8 s (196 k-points) and 23 s (500 k-points) on 16 vCPUs.", "r²SCAN+rVV10 single point (15 atoms, 196 k-points): 20 s on 16 vCPUs (Intel Xeon).", "Together these used 14 vCPU-minutes."]}}